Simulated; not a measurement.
{"formula": "MgGa2", "space_group": "P6_3/mmc", "property": "Raman spectrum", "method": {"name": "harmonic modes at Γ, from force constants by perturbation theory in r²SCAN", "program": "The DFT code, with our own scripts for the modes and their symmetries", "known_error": "In our tests on 8 metals, half of 23 measured Raman lines were met within 2.1%, but three were 13 to 15% off."}, "notes": ["The lines' areas aren't calculated.", "The k-points can move a metal's low modes far: in our tests a denser mesh raised one by half in one metal, and made a large imaginary one real in another."], "caution": "Some of these results are doubtful; see the notes after them.", "values": {"lines_allowed_by_symmetry": 4, "strongest_line_cm-1": null, "strongest_line_percent_of_area": null, "strongest_line_efficiency_1e-9_per_cm_per_sr": null, "total_efficiency_1e-9_per_cm_per_sr": null, "lines": [{"frequency_cm-1": 145, "symmetry": "E2g", "kinetic_energy_and_motion": "Mg 63%, Ga 37%"}, {"frequency_cm-1": 156, "symmetry": "A1g", "kinetic_energy_and_motion": "Ga 100%"}, {"frequency_cm-1": 203, "symmetry": "E1g", "kinetic_energy_and_motion": "Ga 100%"}, {"frequency_cm-1": 225, "symmetry": "E2g", "kinetic_energy_and_motion": "Ga 63%, Mg 37%"}], "optical_modes_by_where_symmetry_allows_them": {"Raman": "A1g + E1g + 2E2g", "infrared": "A2u + E1u", "neither Raman nor infrared": "2B1g + B2u + E2u"}}, "structure": {"cell": {"a": 4.283, "c": 6.937}, "sites": [["Mg", "2b", 0, 0, 0.25], ["Ga", "4f", "1/3", "2/3", 0.0533]], "relaxed_in": "r²SCAN", "starting_structure": "a measured one from the Crystallography Open Database"}, "ground_state": {"method": "r²SCAN", "program": "dft", "energy_above_hull_meV_per_atom": 0, "magnetic_order": "none"}, "notes_on_the_results": {"notes": ["In r²SCAN the crystal has no gap, so any laser would be in resonance.", "Its harmonic spectrum, by frozen waves, has a mode of 21i cm⁻¹ at M, so the crystal may distort at 0 K, and all of this is for the undistorted structure."]}, "run_times": {"this_property": ["r²SCAN DFPT Γ-point phonons with their ground state (6 atoms, 1,008 k-points): 94 s on 16 vCPUs (AMD EPYC)."]}}